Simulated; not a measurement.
{"formula": "Be2TeSe", "space_group": "I-42d", "property": "point defect", "of": {"defect": "Br on Se's site"}, "method": {"name": "r²SCAN supercell at one k-point, searched from several starting structures in PBEsol, corrected for its size, and set against HSE06's band edges", "program": "VASP 6.6.1, with our DFT code for the band edges and the permittivity, and pydefect 0.10.1 for the correction"}, "notes": ["The band edges are HSE06's, by our DFT code, 3.0 eV apart. Aligned by the mean electrostatic potential, HSE06's valence-band top lies 0.31 eV below r²SCAN's, and its conduction-band bottom 0.03 eV above r²SCAN's, whose gap is 2.62 eV with the supercell's settings. These values leave out spin–orbit coupling, which narrows the ground state's gap by 0.19 eV. Unless it is said below, a deep level stays put while those edges move, so its depth changes by that edge's shift.", "Only the nearest neighbours are listed, so longer bonds may be left out.", "The remaining notes are on the crystal's structure and ground state.", "The gap in r²SCAN is typically 20 to 30% too narrow, by our tests.", "With spin–orbit coupling a gap in r²SCAN is usually too narrow, so it needn't be nearer the real one than the gap without."], "caution": "Some of these results are doubtful; see the notes after them.", "structure": {"cell": {"a": 5.412, "c": 10.811}, "sites": [["Be", "8d", 0.2779, 0.25, 0.125], ["Te", "4a", 0, 0, 0], ["Se", "4b", 0, 0, 0.5]], "relaxed_in": "r²SCAN", "starting_structure": "a calculated one from the Alexandria database"}, "values": {"stable_charges": null, "transition_levels": null, "formation_energy_with_fermi_level_at_valence_band_top_eV": null, "formation_energy_with_fermi_level_in_mid_gap_eV": null}, "ground_state": {"method": "r²SCAN", "program": "our DFT code", "energy_above_hull_meV_per_atom": 28, "magnetic_order": "none"}, "notes_on_the_results": {"notes": ["Charges from +1 to −3 were calculated, in a supercell of 48 atoms whose images lie 10.1 Å apart. There, at one mean-value k-point, away from Γ, VASP relaxed 16 defect structures with PBEsol, and then, with r²SCAN, the best at each charge that the defect held. A relaxation stops, often at its first step in the second functional, once it is predicted to gain under 4 meV more in the first or 8 meV in the second, and that gain is counted. One that runs out of steps may have up to 50 meV left. The size correction (after Kumagai and Oba) uses a static permittivity of 8.0.", "The defect's levels aren't settled, since at a charge of −1 and −2 the whole cell rearranged. Started from the same rearrangement, the perfect supercell gains nothing that matters in PBEsol, so the rearrangement is the defect's own, and reaches too far for this cell.", "The study goes on without counting those runs of the defect, so none of the numbers below is settled. That leaves no calculated state at a charge of −1 and −2, though one there may be stable. It may lie far lower, so any formation energy below may be far too high, and any charge beyond those that were calculated is a guess. As the Fermi level rises through the gap, the defect's charge goes from +1 to 0. (+1/0) lies 2.83 eV above the valence-band top and 0.12 eV below the conduction-band bottom.", "At a charge of +1, it has 4 Be at 2.46 Å, where Se had 4 Be at 2.26 Å. At a charge of 0, with one unpaired electron and 44% of the atoms' spin on one Be, it has 3 Be at 2.34 to 2.38 Å, where Se had 4 Be at 2.26 Å (of which 1 Be is now 3.49 Å away), and one Be atom has moved 1.1 Å away from the defect's site.", "Formation energy, not settled: 1.18 eV with the Fermi level in mid-gap (−0.30 eV at the valence-band top and 2.54 eV at the conduction-band bottom), under the conditions of growth that favour the defect most, with chemical potentials, counted from the elements at 0 K, of −1.74 eV for Br and −1.88 eV for Se, in equilibrium with elemental Be, solid BeSe from the Materials Project and solid BeBr₂ from the Materials Project. Where the energy is below zero, the defect would form until it had moved the Fermi level. These energies put the crystal 28 meV per atom above its competing phases of other formulas, which is within the functional's error, so it is taken as level with them, which narrows the chemical potentials' range or fixes them.", "At a charge of −1, −2 and −3 at least one starting structure didn't settle, or rearranged the whole cell, and is left out.", "These further numbers aren't settled. States at a charge of −1 and −2 aren't counted, since the whole cell rearranged. If they are counted, then by r²SCAN's own states, at +1, 0, −1 and −2, (+1/−1) lies 0.48 eV below the conduction-band bottom, and the uncounted state at a charge of −2 misses being stable by 0.86 eV. A carrier in a wide orbital is counted from its band edge there, and moves with it from r²SCAN to HSE06. The energy of so spread an electron depends on the cell. At its one k-point, the perfect crystal's lowest empty level lies 0.59 eV above the conduction-band bottom."], "on_the_method": {"known_error": "Twenty donors' levels were 0.15 eV from measured ones on average, but the seven deeper than 0.1 eV were 0.4 off and the worst 1.4; formation energies were 0.5 eV off for Schottky and Frenkel pairs, nearly all in halides, and a like calculation of neutral oxygen vacancies was 0.8 eV off."}}, "run_times": {"this_property": ["Our DFT code, r²SCAN single point (8 atoms, 75 k-points): 6 s on 4 vCPUs (Intel Xeon Platinum 8375C).", "Our DFT code, HSE06 single point with band energies (8 atoms, 75 k-points, bands at 1 k-point): 41 s on 16 vCPUs (AMD EPYC).", "Our DFT code, r²SCAN single point with band energies (8 atoms, 147 k-points, bands at 4 k-points): 9 s on 4 vCPUs (AMD EPYC).", "Our DFT code, r²SCAN DFPT Γ-point phonons, permittivity and Born charges with their ground state (8 atoms, 5×5×5 k-mesh, further k-points of its own for the field's response): 16 s on 16 vCPUs (AMD EPYC).", "pydefect, finite-size charge corrections, 16 runs: 2 to 3 s each on 4 vCPUs (AMD EPYC), summing to 36 s.", "Its runs, timed or not, include those on the perfect crystal, and any on an element, but not those behind its hull of competing phases."]}}